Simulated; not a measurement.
{"formula": "La5Co2Ni", "space_group": "I4/mcm", "property": "relaxed structure and formation energy", "method": {"name": "r²SCAN", "program": "dft", "known_error": "On magnetic metals in our tests, it missed measured formation enthalpies by 0.08 eV per atom and volumes by 2% on average. Its competing phases and elements may have used any of our builds. Put on one zero, their energies agreed within 0.13 meV per atom in nine of ten, but about one magnetic run in fifty ended in another state."}, "notes": ["DFT took every step of the relaxation. No distortion of lower symmetry was looked for, except any that an order of spins or orbitals brings, so the crystal may be unstable against one.", "The hull is built from a list of measured and predicted phases of these elements, in the same method. Most of those were relaxed by a learned potential and then loosely by DFT, which in a few left the potential's cell as it was.", "In our tests the cohesive energies of 22 transition metals missed by 0.4 eV per atom on average, and a compound carries its elements' errors in proportion.", "The states at the Fermi level are averaged over about 0.1 eV.", "A label such as La1 counts that element's sites, in the structure's order.", "The formation energy is relative to double hcp La, ferromagnetic fcc Co (lower in r²SCAN than its usual form) and ferromagnetic fcc Ni.", "Our list of phases has no other structure of this formula, so none was compared.", "r²SCAN puts the magnetic metals Cr, Fe and Co too low in energy beside many of their compounds, so one that has been made can seem unstable, most of all where that element is among its competing phases. In our tests, the formation energies of CoSb, Co₂P, Zr₂Co, HfCo₂, FeGe, FeSi and Cr₃Si lay about 0.1 to 0.2 eV per atom above measured ones, but those of Pt's alloys with Cr or Fe (CrPt₃, FePt, FePt₃ and Fe₃Pt) lay about as far below.", "r²SCAN can give a metal moments that are too large, or that the real one lacks, and can choose the wrong order."], "caution": "Some of these results are doubtful; see the notes after them.", "structure": {"cell": {"a": 7.32, "c": 15.4}, "sites": [["La", "4c", 0, 0, 0], ["La", "16l", 0.1797, 0.6797, 0.1454], ["Co", "8h", 0.3932, 0.8932, 0], ["Ni", "4a", 0, 0, 0.25]], "relaxed_in": "r²SCAN", "before_relaxation": {"source": "a guess, made by putting other elements into a known structure and scaling its cell", "space_group": "I4/mcm", "cell": {"a": 7.381, "c": 14.728}, "sites": [["La", "4c", 0, 0, 0], ["La", "16l", 0.1766, 0.6766, 0.1409], ["Co", "8h", 0.389, 0.889, 0], ["Ni", "4a", 0, 0, 0.25]]}}, "values": {"formation_energy_eV_per_atom": -0.004, "energy_above_hull_meV_per_atom": 117, "cohesive_energy_eV_per_atom": 4.22, "band_gap_eV": 0.0, "states_at_fermi_level_per_eV_per_atom": 0.78, "unenhanced_sommerfeld_coefficient_mJ_per_K2_per_mol_of_atoms": 1.84, "density_g_per_cm3": 7.01, "volume_Å3_per_atom": 25.79, "magnetic_order": "antiferromagnetic", "kind_of_order_is_decided_in_this_method": true, "net_moment_μB_per_formula_unit": 0.0, "dimensions_of_bonding": 3, "is_polar": false, "nearest_neighbours_Å": {"Co–Co": 2.21, "La–Co": 2.98, "La–Ni": 3.13}, "neighbours": {"La1": "4 Co at 2.98 Å, 8 La at 3.50 Å and 2 Ni at 3.85 Å", "La2": "3 Co (2 at 3.11 and 1 at 3.15 Å), 2 Ni at 3.13 Å and 8 La at 3.50 to 3.80 Å", "Co": "1 Co at 2.21 Å and 8 La (2 at 2.98, 4 at 3.11 and 2 at 3.15 Å)", "Ni": "10 La (8 at 3.13 and 2 at 3.85 Å)"}, "lowest_mixture_of_other_formulas": [{"formula": "LaCo", "space_group": "P6_3/mmc", "share_of_atoms": 0.444, "formation_energy_eV_per_atom": -0.07, "structure_is_from": "our own calculations"}, {"formula": "La7Ni3", "space_group": "P6_3mc", "share_of_atoms": 0.417, "formation_energy_eV_per_atom": -0.2, "structure_is_from": "the Materials Project"}, {"formula": "La4Co", "space_group": "I4_1/amd", "share_of_atoms": 0.139, "formation_energy_eV_per_atom": -0.05, "structure_is_from": "Alexandria"}], "energy_above_that_mixture_meV_per_atom": 117}, "notes_on_the_results": {"notes": ["Started from a learned potential's guess instead, DFT relaxes the crystal into another form, which isn't clearly lower."]}, "run_times": {"relaxation_and_ground_state": ["The learned potential PET-OMat, first guess at the structure, which DFT may not use (16 atoms): 8 s on 4 vCPUs (AMD EPYC).", "r²SCAN single point, 7 runs (16 atoms): from 34 s (3×3×3 k-mesh, spin-polarised) to 59 s (245 k-points) on 4 vCPUs (Intel Xeon), summing to 5.3 min.", "r²SCAN single point, 23 runs: from 17 s (16 atoms, 147 k-points, spin-polarised, light settings) to 3.4 min (32 atoms, 64 k-points, spin-polarised, light settings) on 16 vCPUs, summing to 27 min.", "r²SCAN relaxation, 6 runs: from 12 s (16 atoms, 5×5×5 k-mesh, 6 steps) to 4.2 min (32 atoms, 128 k-points, spin-polarised, 5 steps) on 16 vCPUs, summing to 7.0 min.", "r²SCAN single point with band energies (16 atoms, 245 k-points, bands at 110 k-points, spin-polarised): 1.9 min on 16 vCPUs (Intel Xeon).", "Together these used 10 vCPU-hours."]}}